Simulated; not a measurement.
{"formula": "EuPd2P2", "space_group": "I4/mmm", "property": "altermagnetism and spin splitting", "method": {"name": "r²SCAN", "program": "dft", "known_error": "Its classing of a given order agreed with a second analysis for all 137 antiferromagnets in our tests, so it is as sure as the calculated order and structure."}, "notes": ["These values belong to the calculated collinear order, which may well not be the real one, and another order would have others.", "In the calculated order, spins are opposed in half of the Eu–Eu pairs at 4.18 Å and in half at 5.73 Å. The real crystal's pattern can be another.", "The remaining notes are on the crystal's structure and ground state.", "r²SCAN puts Eu's filled 4f levels too high, which narrows the gap of a compound of divalent Eu or closes it, and its volume can be 5% too small.", "r²SCAN can choose the wrong magnetic order in a metal."], "caution": "The crystal's structure or ground state is in some doubt; see the notes after the results.", "structure": {"cell": {"a": 4.176, "c": 9.816}, "sites": [["Eu", "2a", 0, 0, 0], ["Pd", "4d", 0, 0.5, 0.25], ["P", "4e", 0, 0, 0.3876]], "relaxed_in": "r²SCAN", "starting_structure": "a calculated one from the Materials Project"}, "values": {"is_altermagnet": false, "largest_spin_moment_within_a_sphere_μB": 6.72}, "ground_state": {"method": "r²SCAN", "program": "dft", "energy_above_hull_meV_per_atom": 0, "magnetic_order": "antiferromagnetic"}, "notes_on_the_results": {"notes": ["It isn't an altermagnet, since a translation takes one spin's atoms to the other's, which makes the two spins' bands the same at every k-point. None of the orders that were searched is one.", "The remaining notes are on the crystal's structure and ground state.", "Learned potentials relaxed some other structures of this formula and put them higher, and DFT didn't calculate them, so one may still be lower."]}}